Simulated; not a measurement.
{"property": "hyperfine couplings of a paramagnetic defect, as ESR and ENDOR would see them", "host": "wurtzite AlN", "formula": "AlN", "defect": "Hf on a site of Al next to Sc on a site of Al", "symbol": "Hf_Al–Sc_Al", "charge": 0, "spin_S": "1/2", "method": "Every coupling is calculated by DFT, and not measured, in the plane-wave PAW program VASP 6.6.1 (a patched build), with the tensors as in Szász, Hornos, Marsman and Gali (Phys. Rev. B 88, 075202). Each is under its method's name: the screened hybrid HSE06; DD-PBE0, an unscreened hybrid with a share of 1/ε∞ = 0.236 of exact exchange (with ε∞ from r²SCAN in our DFT code); the meta-GGA r²SCAN; or the GGA PBEsol. With less exact exchange a trapped carrier tends to spread further. The cell has 160 sites, on r²SCAN's lattice from our DFT code, with the Γ point alone, a cutoff of 400 eV and the PAW files Al_GW, Hf_sv, N and Sc_sv. The starting structure and the spin came from an earlier search over sites, shapes and spins, in r²SCAN and HSE06 in our DFT code. HSE06 relaxed it at that spin, aiming at forces under 0.05 eV/Å. Each method was then made self-consistent at that one structure and spin, from HSE06's orbitals. To show the one k-point's error, which is probably smaller in the hybrids, PBEsol was also run on a 2×2×2 Monkhorst–Pack mesh. The contact term includes VASP's perturbative term for the core's polarisation at N and Sc, which VASP finds with a GGA's potential in every method. It leaves out the frozen core's polarisation at Al and Hf. No quadrupole coupling is given for Hf, as the field gradient there depends too much on the PAW file or on spin–orbit coupling. The calculation is scalar-relativistic, with no spin–orbit coupling, and so has no g shift and no orbital term. It has no vibrations either. Nuclear spins, moments and abundances are from EasySpin's table, after Stone (IAEA INDC(NDS)-0658 and 0650).", "lab_check": "Couplings of a host's own d metal, or of a guest like it, with spin in its d shell are hardly checked, and may be as poor as those of other transition metals. For transition-metal guests' own nuclei, the method missed its check against 28 measured couplings: HSE06's median error in a coupling's size was 39%, with 8 within 30%. DD-PBE0's was 39%, r²SCAN's 51% and PBEsol's 48%. Even the 16 d³ and d⁵ ions of V to Fe, which have little orbital moment, were all too small in size in HSE06, by 30 to 57%. The 5 d⁷ and d⁸ ions of Co, Ni and Cu, whose orbital term is left out, were all too large, by 15 to 216%. For nuclei other than transition-metal guests' own, the method passed its check against 73 measured couplings of 45 centres: HSE06's median error in a coupling's size was 7%, with 65 within 30%. DD-PBE0's was 7%, r²SCAN's 10% and PBEsol's 19%. HSE06's median error in 16 measured quadrupole couplings' sizes was 8%, and 58 of 71 centres had the point group of their source's model. Signs weren't checked, and many of the measured values were read from abstracts or from others' tables. Another 8 measured centres have no finished calculation.", "known_error": "In tests in HSE06 on a few centres, the largest coupling of the atom with the most spin changed by up to 7% in a cell twice as large (5 centres, in SiC, AlN, Si₃N₄ and HfO₂), by up to 3% with a higher cutoff and finer grids (9 centres), and by under 1% when relaxed further (10). In the first two of those tests, weaker couplings changed by up to 11% and 6%. All of those were at the Γ point. For five more centres in smaller cells of InGaZnO₄, In₂O₃ and ZnO, three of them at a mean-value point, the higher cutoff and finer grids changed none by over 4%. In narrower gaps the spin reaches further, and the errors are larger: for Se⁺ in Si, in PBEsol, 512 sites on a mesh changed the nearest Si's coupling by about 20%, and a weaker one by over a factor of two. Each PAW file was tested on a few small radicals or free ions, against all-electron X2C in PySCF in the same functional, with the coupling's operator by our own code. Each isotope below has VASP's error in a for the worst test with s-like spin, and for the worst with pure p or d spin, whose a comes from polarisation alone, where there was such a test. Those errors are percentages of the all-electron HSE06 value, and a positive one lies on the side away from zero. With p or d spin, much of r²SCAN's and PBEsol's difference from HSE06 in a is this error in the core's treatment, so b and the atoms' spins compare the functionals more fairly. The field gradients weren't tested in that way. Quadrupole couplings of B, Zn, Ga, Ge and In may be somewhat off. Searching 61 defects again, with three times the random moves, found a lower state at 7 of their 183 stable charges (4%).", "definitions": "Couplings are for H = S·A·I, with the state's whole spin S, and include the sign of the isotope's magnetic moment. The isotropic part a is the contact term. The axial part b is half of the dipolar principal value of largest size, so an axial tensor has a + 2b along its axis and a − b across it. At g = 2, 28.0 MHz splits a line by 1 mT. Vzz is the electric field gradient's principal value of largest size, and η is |Vxx − Vyy|/|Vzz|. In the methods other than HSE06, b and Vzz are from the principal values whose axes lie nearest to HSE06's. An atom's spin is the net spin, in electrons, of all the space that is nearer to it than to any other atom, so a vacancy's is shared among its neighbours. The parts by angular momentum are those within its PAW sphere, which misses much of a diffuse orbital and can take in some of a neighbour's. Places are in Å from the defect's middle. They and the axes are in the Cartesian frame of the primitive cell below. A small v is a vacancy.", "notes": ["Spin lies in the d shell of Sc. Except in high-spin d⁵ and octahedral d³, the missing orbital term can change its couplings by up to a factor of three, or even their sign.", "The quadrupole coupling of Al may be somewhat too small, through its PAW file."], "structure_in_HSE06": {"in_words": "One Hf lies on a 4-fold site of Al, with 4 N at 2.02 to 2.09 Å. One Sc lies on a 4-fold site of Al, with 4 N at 2.05 to 2.11 Å. Those two atoms are 3.02 Å apart.", "atoms_as_element_x_y_z_spin": ["Hf -0.75 -1.31 -0.01 0.27", "Sc 0.75 1.31 0.01 0.31", "N -1.04 0.55 -0.72 0.05", "N 0.87 -2.34 -0.66 0.03", "N 2.47 0.40 -0.65 0.03", "N -0.84 -1.34 2.05 0.03", "N -2.51 -2.28 -0.60 0.03", "N 0.74 1.39 2.10 0.02", "N 0.72 3.32 -0.60 0.01"]}, "spin_on_all_atoms_by_element": {"HSE06": {"Al": 0.16, "Hf": 0.27, "N": 0.26, "Sc": 0.31}, "DD-PBE0": {"Al": 0.16, "Hf": 0.27, "N": 0.26, "Sc": 0.31}, "r²SCAN": {"Al": 0.16, "Hf": 0.27, "N": 0.27, "Sc": 0.3}, "PBEsol": {"Al": 0.19, "Hf": 0.25, "N": 0.28, "Sc": 0.29}, "PBEsol on the mesh": {"Al": 0.17, "Hf": 0.26, "N": 0.27, "Sc": 0.3}}, "isotopes": {"¹⁷⁷Hf": {"I": "7/2", "γ/2π_MHz/T": 1.728, "Q_barn": 3.37, "natural_abundance_percent": 18.6, "tests_on_radicals": {"with pure d spin": "none", "with s-like spin": {"all_electron_a_in_HSE06_MHz": 511, "VASP's_error_percent": {"HSE06": 10, "r²SCAN": 10, "PBEsol": 12}}, "VASP's_error_in_b_in_HSE06_percent": -7}}, "⁴⁵Sc": {"I": "7/2", "γ/2π_MHz/T": 10.359, "Q_barn": -0.22, "natural_abundance_percent": 100.0, "tests_on_radicals": {"with pure d spin": {"all_electron_a_in_HSE06_MHz": -230, "VASP's_error_percent": {"HSE06": 3, "r²SCAN": -24, "PBEsol": 4}}, "with s-like spin": {"all_electron_a_in_HSE06_MHz": 1569, "VASP's_error_percent": {"HSE06": -4, "r²SCAN": 1, "PBEsol": -4}}, "VASP's_error_in_b_in_HSE06_percent": 13}}, "²⁷Al": {"I": "5/2", "γ/2π_MHz/T": 11.103, "Q_barn": 0.1466, "natural_abundance_percent": 100.0, "tests_on_radicals": {"with s-like spin": {"all_electron_a_in_HSE06_MHz": 640, "VASP's_error_percent": {"HSE06": -1, "r²SCAN": -5, "PBEsol": 0}}, "with pure p spin": {"all_electron_a_in_HSE06_MHz": -118, "VASP's_error_percent": {"HSE06": 4, "r²SCAN": 11, "PBEsol": -4}}, "VASP's_error_in_b_in_HSE06_percent": 0}}, "¹⁴N": {"I": "1", "γ/2π_MHz/T": 3.078, "Q_barn": 0.02044, "natural_abundance_percent": 99.632, "tests_on_radicals": {"with s-like spin": {"all_electron_a_in_HSE06_MHz": 127, "VASP's_error_percent": {"HSE06": 2, "r²SCAN": 13, "PBEsol": 5}}, "with pure p spin": {"all_electron_a_in_HSE06_MHz": 26.2, "VASP's_error_percent": {"HSE06": 6, "r²SCAN": 67, "PBEsol": 22}}, "VASP's_error_in_b_in_HSE06_percent": 3}}}, "about_the_shells": "No symmetry was imposed on the runs. The approximate point group has those of the crystal's operations that keep the nearby atoms within 0.07 Å (0.2 Å in a flexible network, if its bonds match), and the main spins and their couplings within 15%, in HSE06 or on a mesh if one was run. Spins and tensors are averaged over it, since the supercell and its k-point often have less symmetry than the defect. Where they split like nuclei by more than that, the group found is too low. A shell is the nuclei of one element that lie about as far from the defect's middle and whose principal values match within about 5% of the largest, by symmetry or by chance. Its values are their mean, and its place, neighbours and axis are those of one of them. Only the defect's own atoms, those with the most spin and the most strongly coupled are given, and none that lies nearly as close to the defect's image in the next cell. The values are for one frozen structure, whose spin can be gathered on fewer atoms than ESR finds. A real centre that hops or tunnels between like distortions shows their average, and one on another of the host's sites may differ.", "approximate_point_group": "C1", "shells": [{"nucleus": "¹⁷⁷Hf", "count": 1, "role": "the defect's own", "place_Å": "-0.75 -1.31 -0.01", "from_the_nearest_atom_with_the_most_spin_Å": 3.02, "neighbours": "4 N at 2.02 to 2.09 Å", "spin_on_each_atom": {"HSE06": 0.273, "DD-PBE0": 0.271, "r²SCAN": 0.268, "PBEsol": 0.248, "PBEsol on the mesh": 0.257}, "spin_in_its_sphere_in_HSE06": {"s": 0.003, "p": 0.014, "d": 0.146}, "isotropic_a_MHz": {"HSE06": 74.0, "DD-PBE0": 73.4, "r²SCAN": 81.4, "PBEsol": 71.4, "PBEsol on the mesh": 65.2}, "axial_b_MHz": {"HSE06": 24.5, "DD-PBE0": 24.6, "r²SCAN": 24.0, "PBEsol": 23.0, "PBEsol on the mesh": 23.9}, "principal_values_in_HSE06_MHz": [123, 53.2, 45.9], "axis_of_b_in_HSE06": "0.84 0.47 0.27"}, {"nucleus": "⁴⁵Sc", "count": 1, "role": "the defect's own and the one with the most spin in HSE06", "place_Å": "0.75 1.31 0.01", "neighbours": "4 N at 2.05 to 2.11 Å", "spin_on_each_atom": {"HSE06": 0.306, "DD-PBE0": 0.306, "r²SCAN": 0.301, "PBEsol": 0.288, "PBEsol on the mesh": 0.298}, "spin_in_its_sphere_in_HSE06": {"s": 0.006, "p": 0.029, "d": 0.197}, "core's_part_of_a_in_HSE06_MHz": -36.5, "axial_b_MHz": {"HSE06": 31.0, "DD-PBE0": 31.2, "r²SCAN": 31.1, "PBEsol": 29.3, "PBEsol on the mesh": 30.6}, "principal_values_in_HSE06_MHz": [85.2, -15.4, -0.2], "axis_of_b_in_HSE06": "0.02 0.96 -0.28", "quadrupole_coupling_eQVzz/h_MHz": {"HSE06": 16.6, "DD-PBE0": 16.7, "r²SCAN": 16.4, "PBEsol": 15.1, "PBEsol on the mesh": 15.9}, "η_in_HSE06": 0.86}, {"nucleus": "²⁷Al", "count": 1, "place_Å": "-2.42 -2.24 2.56", "from_the_nearest_atom_with_the_most_spin_Å": 5.4, "neighbours": "4 N at 1.88 to 1.89 Å", "spin_on_each_atom": {"HSE06": 0.005, "DD-PBE0": 0.005, "r²SCAN": 0.005, "PBEsol": 0.006, "PBEsol on the mesh": 0.005}, "spin_in_its_sphere_in_HSE06": {"s": 0.002, "p": 0.002}, "isotropic_a_MHz": {"PBEsol": 23.8, "PBEsol on the mesh": 17.2}, "axial_b_MHz": {"HSE06": 0.85, "DD-PBE0": 0.86, "r²SCAN": 0.9, "PBEsol": 0.78, "PBEsol on the mesh": 0.89}, "principal_values_in_HSE06_MHz": [21.0, 18.5, 18.3], "axis_of_b_in_HSE06": "0.90 0.36 -0.24", "quadrupole_coupling_eQVzz/h_MHz": {"HSE06": 1.73, "DD-PBE0": 1.73, "r²SCAN": 1.67, "PBEsol": 1.81, "PBEsol on the mesh": 1.72}, "η_in_HSE06": 0.33}, {"nucleus": "²⁷Al", "count": 1, "place_Å": "3.84 -2.22 2.51", "from_the_nearest_atom_with_the_most_spin_Å": 5.32, "neighbours": "4 N at 1.88 to 1.89 Å", "spin_on_each_atom": {"HSE06": 0.005, "DD-PBE0": 0.005, "r²SCAN": 0.006, "PBEsol": 0.006, "PBEsol on the mesh": 0.005}, "spin_in_its_sphere_in_HSE06": {"s": 0.002, "p": 0.002}, "isotropic_a_MHz": {"PBEsol": 22.5, "PBEsol on the mesh": 14.9}, "axial_b_MHz": {"HSE06": 0.85, "DD-PBE0": 0.86, "r²SCAN": 0.92, "PBEsol": 0.79, "PBEsol on the mesh": 0.82}, "principal_values_in_HSE06_MHz": [19.8, 17.2, 17.2], "axis_of_b_in_HSE06": "0.84 -0.53 0.05", "quadrupole_coupling_eQVzz/h_MHz": {"HSE06": 1.79, "DD-PBE0": 1.8, "r²SCAN": 1.77, "PBEsol": 1.71, "PBEsol on the mesh": 1.69}, "η_in_HSE06": 0.57}, {"nucleus": "²⁷Al", "count": 1, "place_Å": "3.89 1.37 0.02", "from_the_nearest_atom_with_the_most_spin_Å": 3.14, "neighbours": "4 N at 1.84 to 1.91 Å", "spin_on_each_atom": {"HSE06": 0.005, "DD-PBE0": 0.005, "r²SCAN": 0.005, "PBEsol": 0.006, "PBEsol on the mesh": 0.005}, "spin_in_its_sphere_in_HSE06": {"s": 0.002, "p": 0.002, "d": 0.001}, "isotropic_a_MHz": {"PBEsol": 20.6, "PBEsol on the mesh": 14.8}, "axial_b_MHz": {"HSE06": 0.8, "DD-PBE0": 0.81, "r²SCAN": 0.82, "PBEsol": 0.73, "PBEsol on the mesh": 0.75}, "principal_values_in_HSE06_MHz": [18.4, 16.2, 15.7], "axis_of_b_in_HSE06": "0.70 0.32 0.64", "quadrupole_coupling_eQVzz/h_MHz": {"HSE06": 3.19, "DD-PBE0": 3.19, "r²SCAN": 3.1, "PBEsol": 3.05, "PBEsol on the mesh": 3.08}, "η_in_HSE06": 0.45}, {"nucleus": "¹⁴N", "count": 1, "place_Å": "-2.51 -2.28 -0.60", "from_the_nearest_atom_with_the_most_spin_Å": 4.88, "neighbours": "3 Al at 1.87 to 1.90 Å and 1 Hf at 2.09 Å", "spin_on_each_atom": {"HSE06": 0.029, "DD-PBE0": 0.03, "r²SCAN": 0.032, "PBEsol": 0.032, "PBEsol on the mesh": 0.031}, "spin_in_its_sphere_in_HSE06": {"s": 0.003, "p": 0.015}, "isotropic_a_MHz": {"HSE06": 9.33, "DD-PBE0": 9.29, "r²SCAN": 10.9, "PBEsol": 9.85, "PBEsol on the mesh": 7.76}, "core's_part_of_a_in_HSE06_MHz": -1.04, "axial_b_MHz": {"HSE06": 1.39, "DD-PBE0": 1.39, "r²SCAN": 1.5, "PBEsol": 1.38, "PBEsol on the mesh": 1.33}, "principal_values_in_HSE06_MHz": [12.1, 7.98, 7.9], "axis_of_b_in_HSE06": "0.95 0.13 0.27", "quadrupole_coupling_eQVzz/h_MHz": {"HSE06": -0.91, "DD-PBE0": -0.92, "r²SCAN": -0.9, "PBEsol": -0.83, "PBEsol on the mesh": -0.85}, "η_in_HSE06": 0.15}, {"nucleus": "²⁷Al", "count": 1, "place_Å": "2.31 -1.32 0.03", "from_the_nearest_atom_with_the_most_spin_Å": 3.05, "neighbours": "4 N at 1.86 to 1.92 Å", "spin_on_each_atom": {"HSE06": 0.087, "DD-PBE0": 0.087, "r²SCAN": 0.087, "PBEsol": 0.083, "PBEsol on the mesh": 0.084}, "spin_in_its_sphere_in_HSE06": {"p": 0.008, "d": 0.01}, "isotropic_a_MHz": {"PBEsol": 6.85, "PBEsol on the mesh": 3.58}, "axial_b_MHz": {"HSE06": 4.86, "DD-PBE0": 4.89, "r²SCAN": 4.96, "PBEsol": 4.84, "PBEsol on the mesh": 5.2}, "principal_values_in_HSE06_MHz": [-8.91, -8.81, 5.72], "axis_of_b_in_HSE06": "0.86 -0.42 -0.27", "quadrupole_coupling_eQVzz/h_MHz": {"HSE06": 3.3, "DD-PBE0": 3.31, "r²SCAN": 3.29, "PBEsol": 3.29, "PBEsol on the mesh": 3.35}, "η_in_HSE06": 0.65}, {"nucleus": "¹⁴N", "count": 1, "place_Å": "-1.04 0.55 -0.72", "from_the_nearest_atom_with_the_most_spin_Å": 2.07, "neighbours": "2 Al at 1.83 to 1.85 Å, 1 Hf at 2.02 Å and 1 Sc at 2.07 Å", "spin_on_each_atom": {"HSE06": 0.049, "DD-PBE0": 0.049, "r²SCAN": 0.049, "PBEsol": 0.05, "PBEsol on the mesh": 0.052}, "spin_in_its_sphere_in_HSE06": {"p": 0.008}, "isotropic_a_MHz": {"HSE06": 0.15, "DD-PBE0": 0.17, "r²SCAN": 2.19, "PBEsol": 0.21, "PBEsol on the mesh": -0.81}, "core's_part_of_a_in_HSE06_MHz": -0.7, "axial_b_MHz": {"HSE06": 1.8, "DD-PBE0": 1.8, "r²SCAN": 1.81, "PBEsol": 1.56, "PBEsol on the mesh": 1.72}, "principal_values_in_HSE06_MHz": [3.74, -1.74, -1.56], "axis_of_b_in_HSE06": "0.81 -0.33 0.49", "quadrupole_coupling_eQVzz/h_MHz": {"HSE06": 0.95, "DD-PBE0": 0.95, "r²SCAN": 0.91, "PBEsol": 0.88, "PBEsol on the mesh": 0.9}, "η_in_HSE06": 0.04}], "agreement_between_methods": {"about": "Each is against HSE06. The overlap is 1 − Σ|s − s′|/Σ(|s| + |s′|) over all atoms, and is 1 where their spins are the same. The counts and the mean are over the shells above that have a principal value of 5 MHz or more in HSE06, and the mean is of the changes' sizes, in the principal value whose axis lies nearest to that of HSE06's largest. DD-PBE0 has nearly HSE06's share of exact exchange in this host, so their agreement is little test.", "DD-PBE0": {"overlap_of_the_atoms'_spins": 1.0, "shells_with_the_same_sign_of_a": "7 of 7", "same_strongest_shell": true, "mean_change_in_the_largest_principal_value_percent": 1}, "r²SCAN": {"overlap_of_the_atoms'_spins": 0.98, "shells_with_the_same_sign_of_a": "7 of 7", "same_strongest_shell": true, "mean_change_in_the_largest_principal_value_percent": 13}, "PBEsol": {"overlap_of_the_atoms'_spins": 0.95, "shells_with_the_same_sign_of_a": "6 of 7", "same_strongest_shell": true, "mean_change_in_the_largest_principal_value_percent": 29}}, "host_crystal": {"space_group": "P6_3mc", "primitive_cell_Å": ["3.1071 0.0000 0.0000", "-1.5536 2.6908 0.0000", "0.0000 0.0000 4.9789"], "supercell_matrix": [[-4, 0, 0], [1, -2, 2], [2, 5, 0]], "nearest_image_Å": 12.4}, "run_times": ["a rough start in PBEsol or PBEsol+U, an HSE06 relaxation, and the couplings in HSE06 and then in the three other methods, and in PBEsol on a mesh, in VASP (160 atoms): 2,000 s on 16 vCPUs (Intel Xeon)."]}